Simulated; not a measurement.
{"formula": "Mo2Ni5Ir2", "space_group": "P-1", "property": "relaxed structure and formation energy", "method": {"name": "r²SCAN", "program": "dft", "known_error": "On alloys and other crystals with few anions or none in our tests, it missed measured formation enthalpies by 0.05 eV per atom and volumes by 1.5% on average. Its competing phases and elements may have used any of our builds. Put on one zero, their energies agreed within 0.13 meV per atom in nine of ten, but about one magnetic run in fifty ended in another state."}, "notes": ["A learned potential took the relaxation's first steps, and DFT finished it. No distortion of lower symmetry was looked for, except any that an order of spins or orbitals brings, so the crystal may be unstable against one.", "The values with spin–orbit coupling rest on a further run, with no atom moved. All the others leave it out.", "The hull is built from a list of measured and predicted phases of these elements, in the same method. Most of those were relaxed by a learned potential and then loosely by DFT, which in a few left the potential's cell as it was.", "In our tests the cohesive energies of 22 transition metals missed by 0.4 eV per atom on average, and a compound carries its elements' errors in proportion.", "The states at the Fermi level are averaged over about 0.1 eV.", "A label such as Ni1 counts that element's sites, in the structure's order.", "The formation energy is relative to bcc Mo, ferromagnetic fcc Ni and fcc Ir.", "Our list of phases has no other structure of this formula, so none was compared."], "values": {"formation_energy_eV_per_atom": -0.066, "energy_above_hull_meV_per_atom": 89, "cohesive_energy_eV_per_atom": 5.49, "band_gap_eV": 0.0, "states_at_fermi_level_per_eV_per_atom": 0.85, "unenhanced_sommerfeld_coefficient_mJ_per_K2_per_mol_of_atoms": 2.01, "density_g_per_cm3": 12.88, "volume_Å3_per_atom": 12.46, "magnetic_order": "none", "formation_energy_with_spin_orbit_eV_per_atom": -0.07, "band_gap_with_spin_orbit_eV": 0.0, "states_at_fermi_level_with_spin_orbit_per_eV_per_atom": 0.86, "dimensions_of_bonding": 3, "is_polar": false, "nearest_neighbours_Å": {"Mo–Ni": 2.5, "Ni–Ir": 2.52, "Ni–Ni": 2.54}, "neighbours": {"Mo": "8 Ni at 2.50 to 2.65 Å, 3 Ir (2 at 2.57 and 1 at 2.62 Å) and 1 Mo at 2.79 Å [cuboctahedron]", "Ni1": "2 Ir at 2.52 Å, 6 Ni (2 at 2.57, 2 at 2.60 and 2 at 2.64 Å) and 4 Mo (2 at 2.62 and 2 at 2.65 Å) [cuboctahedron]", "Ni2": "3 Mo (1 at 2.50 and 2 at 2.58 Å), 5 Ni at 2.57 to 2.63 Å and 4 Ir at 2.59 to 2.65 Å [cuboctahedron]", "Ni3": "6 Ni at 2.54 to 2.64 Å, 3 Ir (1 at 2.55, 1 at 2.57 and 1 at 2.59 Å) and 3 Mo (1 at 2.62, 1 at 2.64 and 1 at 2.65 Å) [cuboctahedron]", "Ir": "8 Ni at 2.52 to 2.65 Å, 3 Mo (2 at 2.57 and 1 at 2.62 Å) and 1 Ir at 2.74 Å [cuboctahedron]"}, "lowest_mixture_of_other_formulas": [{"formula": "MoNi2Ir", "space_group": "Pnma", "share_of_atoms": 0.889, "formation_energy_eV_per_atom": -0.175, "structure_is_from": "Alexandria"}, {"formula": "Ni", "share_of_atoms": 0.111}], "energy_above_that_mixture_meV_per_atom": 89}, "structure": {"cell": {"a": 4.467, "b": 4.545, "c": 5.817, "alpha": 83.21, "beta": 75.09, "gamma": 80.28}, "sites": [["Mo", "2i", 0.4371, 0.8823, 0.237], ["Ni", "1a", 0, 0, 0], ["Ni", "2i", 0.1032, 0.2275, 0.559], ["Ni", "2i", 0.2188, 0.4389, 0.1085], ["Ir", "2i", 0.328, 0.6771, 0.6767]], "relaxed_in": "r²SCAN", "before_relaxation": {"source": "a calculated one from the Alexandria database", "space_group": "P-1", "cell": {"a": 4.519, "b": 4.594, "c": 5.858, "alpha": 83.24, "beta": 75.09, "gamma": 80.36}, "sites": [["Mo", "2i", 0.4387, 0.8822, 0.2359], ["Ni", "1a", 0, 0, 0], ["Ni", "2i", 0.1042, 0.2258, 0.5585], ["Ni", "2i", 0.2188, 0.4388, 0.109], ["Ir", "2i", 0.3292, 0.6764, 0.6763]]}}, "notes_on_the_results": {"notes": ["No lower state came from starting with parallel or opposed spins."]}, "run_times": {"relaxation_and_ground_state": ["The learned potential PET-OMat, first guess at the structure, which DFT may not use (9 atoms): 10 s on 4 vCPUs (AMD EPYC).", "r²SCAN single point, 4 runs (9 atoms): from 30 s (320 k-points, light settings) to 42 s (80 k-points, spin-polarised) on 4 vCPUs (Intel Xeon), summing to 2.2 min.", "r²SCAN single point, 18 runs: from 8 s (9 atoms, 300 k-points, spin-polarised, light settings) to 46 s (18 atoms, 150 k-points, spin-polarised, light settings) on 16 vCPUs, summing to 5.3 min.", "r²SCAN relaxation (9 atoms, 360 k-points, 6 steps): 18 s on 16 vCPUs (AMD EPYC).", "r²SCAN single point with band energies (9 atoms, 432 k-points, bands at 1,090 k-points): 29 s on 16 vCPUs (Intel Xeon).", "r²SCAN single point with density of states (9 atoms, 196 k-points, 1,568-point k-mesh for the density of states): 14 s on 16 vCPUs (Intel Xeon).", "r²SCAN+SOC single point with density of states (9 atoms, 196 k-points, 1,568-point k-mesh for the density of states): 46 s on 16 vCPUs (AMD EPYC).", "Together these used 2.1 vCPU-hours."]}}